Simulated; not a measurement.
{"formula": "YBO3", "space_group": "P-1", "property": "phonon spectrum", "method": {"name": "harmonic phonons by finite displacements in r²SCAN", "program": "The DFT code for the forces and phonopy 4.13 for the interpolation, with our own scripts for the force constants and sums", "known_error": "In our tests of r²SCAN on insulators without moments, the highest optical frequency at Γ, without any longitudinal shift, was typically 1.3% from the measured one (91 crystals) and the entropy at 298 K 1.2% (62), with nine in ten within about 6 and 4%, but one soft polar mode was 30% too low."}, "notes": ["The force constants are from frozen waves at 8 distinct wavevectors, on a superlattice that is at least 12 Å across.", "The LO–TO splitting is from Born charges and ε∞ found by perturbation theory with r²SCAN.", "The optical frequencies at Γ are without the shift of the longitudinal modes.", "The sums over the modes are given whether or not the crystal survives to each temperature, and leave out anharmonicity and thermal expansion.", "An instability between the calculated wavevectors could be missed, as could a weak one to a uniform strain.", "The Debye temperature is that of a Debye spectrum with the same mean frequency, and can lie far from the usual one, which rests on the sound waves.", "The dispersion's lines are in the reciprocal axes of the conventional cell, and run from Γ up to the wave that doubles the primitive cell. A point with * is interpolated, which is least sure for the lowest branches, and can make a real mode imaginary. At ζ = 0 the longitudinal modes have their shift for that direction.", "Wavevectors q are in the reciprocal axes of the conventional cell.", "The remaining notes are on the crystal's structure and ground state.", "The gap in r²SCAN is typically 20 to 30% too narrow, by our tests."], "structure": {"cell": {"a": 6.132, "b": 6.361, "c": 6.36, "alpha": 92.44, "beta": 107.81, "gamma": 107.58}, "sites": [["Y", "2i", 0.0507, 0.2699, 0.3399], ["Y", "2i", 0.4412, 0.8182, 0.2215], ["B", "2i", 0.0213, 0.2388, 0.785], ["B", "2i", 0.4828, 0.2788, 0.2664], ["O", "2i", 0.0392, 0.775, 0.027], ["O", "2i", 0.0897, 0.6446, 0.3699], ["O", "2i", 0.1531, 0.1255, 0.7179], ["O", "2i", 0.3693, 0.1282, 0.3852], ["O", "2i", 0.3832, 0.7957, 0.8396], ["O", "2i", 0.4391, 0.474, 0.2573]], "relaxed_in": "r²SCAN", "starting_structure": "a guess, made by putting other elements into another crystal's structure, and relaxing or resizing it with learned potentials"}, "values": {"has_imaginary_modes": false, "highest_frequency_cm-1": 1483, "optical_frequencies_at_gamma_cm-1": [100, 109, 112, 132, 136, 148, 149, 165, 177, 190, 196, 203, 214, 218, 228, 233, 235, 245, 265, 286, 287, 296, 298, 307, 314, 317, 338, 339, 360, 362, 379, 385, 409, 561, 578, 578, 587, 650, 664, 673, 675, 715, 727, 731, 740, 949, 956, 960, 965, 1185, 1191, 1203, 1214, 1337, 1341, 1360, 1366], "highest_longitudinal_frequency_at_gamma_cm-1": 1483, "frequencies_at_zone_boundary_cm-1": {"q = (0, 1/2, 0)": [60, 81, 85, 108, 122, 140, 143, 158, 168, 169, 174, 190, 201, 202, 211, 211, 226, 230, 240, 243, 269, 276, 280, 280, 297, 298, 308, 312, 330, 345, 349, 361, 367, 379, 392, 423, 565, 573, 579, 582, 649, 660, 660, 669, 724, 726, 737, 749, 954, 955, 959, 968, 1184, 1210, 1216, 1225, 1333, 1344, 1372, 1431], "q = (0, 0, 1/2)": [68, 71, 91, 93, 140, 143, 148, 164, 165, 170, 172, 180, 188, 196, 210, 213, 213, 233, 245, 254, 261, 265, 265, 265, 298, 310, 311, 320, 334, 335, 339, 368, 370, 376, 412, 418, 566, 573, 582, 582, 644, 648, 671, 673, 728, 729, 741, 742, 951, 952, 964, 965, 1186, 1207, 1224, 1232, 1340, 1360, 1364, 1398], "q = (1/2, 1/2, 0)": [75, 109, 114, 114, 132, 133, 149, 155, 162, 177, 186, 190, 196, 199, 210, 221, 222, 226, 233, 263, 269, 269, 287, 293, 297, 309, 320, 322, 333, 337, 344, 352, 365, 372, 389, 415, 565, 574, 578, 580, 646, 649, 654, 669, 717, 731, 733, 749, 954, 958, 966, 968, 1183, 1212, 1219, 1226, 1325, 1340, 1379, 1456], "q = (1/2, 0, 0)": [90, 90, 100, 103, 131, 143, 149, 151, 164, 169, 173, 175, 189, 192, 208, 218, 222, 222, 233, 246, 253, 274, 276, 283, 293, 313, 316, 320, 326, 328, 341, 364, 368, 376, 406, 408, 565, 574, 579, 586, 647, 657, 665, 674, 728, 728, 747, 750, 951, 952, 967, 968, 1196, 1201, 1214, 1219, 1335, 1343, 1382, 1385], "q = (1/2, 0, 1/2)": [92, 100, 114, 121, 129, 135, 149, 153, 158, 167, 191, 194, 198, 199, 208, 209, 217, 230, 250, 250, 270, 274, 277, 282, 289, 297, 321, 322, 330, 337, 352, 366, 374, 375, 393, 409, 570, 572, 579, 584, 634, 643, 666, 670, 721, 723, 740, 746, 951, 955, 965, 971, 1195, 1209, 1213, 1220, 1336, 1354, 1400, 1412], "q = (0, 1/2, 1/2)": [96, 108, 127, 135, 143, 149, 150, 155, 166, 182, 186, 192, 195, 208, 208, 219, 228, 241, 244, 249, 258, 268, 275, 278, 290, 304, 310, 311, 332, 341, 345, 351, 368, 389, 399, 420, 567, 573, 576, 581, 643, 650, 656, 657, 727, 728, 742, 746, 950, 956, 964, 966, 1185, 1189, 1227, 1251, 1348, 1355, 1392, 1398], "q = (1/2, 1/2, 1/2)": [97, 106, 122, 128, 141, 150, 154, 157, 163, 175, 177, 194, 195, 200, 217, 227, 227, 232, 250, 257, 263, 279, 289, 300, 306, 307, 315, 317, 318, 343, 365, 365, 372, 386, 396, 397, 564, 570, 574, 582, 637, 638, 654, 655, 717, 726, 731, 743, 956, 957, 967, 970, 1184, 1200, 1220, 1232, 1340, 1351, 1377, 1457]}, "dispersion_cm-1": {"(ζ, 0, 0)": {"ζ = 0": [0, 0, 0, 100, 109, 119, 136, 136, 148, 153, 168, 177, 190, 202, 203, 218, 221, 229, 235, 245, 265, 280, 286, 287, 296, 298, 307, 314, 317, 338, 360, 362, 371, 385, 409, 430, 561, 578, 578, 587, 650, 664, 673, 675, 727, 731, 738, 753, 949, 956, 960, 965, 1189, 1203, 1214, 1222, 1341, 1343, 1366, 1373], "ζ = 1/4*": [49, 51, 91, 111, 116, 121, 138, 151, 159, 161, 171, 180, 191, 194, 204, 212, 222, 226, 239, 244, 263, 267, 279, 288, 295, 306, 311, 316, 321, 336, 353, 360, 367, 383, 406, 421, 563, 576, 579, 586, 648, 661, 668, 675, 727, 729, 742, 753, 949, 955, 964, 967, 1191, 1204, 1213, 1221, 1337, 1343, 1374, 1380], "ζ = 1/2": [90, 90, 100, 103, 131, 143, 149, 151, 164, 169, 173, 175, 189, 192, 208, 218, 222, 222, 233, 246, 253, 274, 276, 283, 293, 313, 316, 320, 326, 328, 341, 364, 368, 376, 406, 408, 565, 574, 579, 586, 647, 657, 665, 674, 728, 728, 747, 750, 951, 952, 967, 968, 1196, 1201, 1214, 1219, 1335, 1343, 1382, 1385]}, "(0, ζ, 0)": {"ζ = 0": [0, 0, 0, 100, 109, 118, 134, 136, 148, 153, 166, 177, 190, 196, 203, 214, 218, 229, 235, 245, 262, 265, 286, 295, 296, 302, 307, 314, 329, 338, 360, 360, 379, 385, 409, 427, 561, 578, 578, 587, 650, 665, 673, 678, 725, 727, 731, 751, 949, 956, 961, 965, 1186, 1203, 1214, 1218, 1337, 1341, 1366, 1429], "ζ = 1/4*": [38, 47, 96, 107, 117, 123, 133, 142, 155, 161, 173, 182, 188, 204, 207, 216, 222, 227, 236, 240, 268, 272, 282, 288, 298, 301, 308, 310, 330, 339, 354, 360, 377, 385, 397, 425, 563, 574, 579, 585, 649, 663, 668, 670, 724, 727, 734, 750, 951, 956, 959, 967, 1185, 1207, 1214, 1222, 1335, 1342, 1369, 1430], "ζ = 1/2": [60, 81, 85, 108, 122, 140, 143, 158, 168, 169, 174, 190, 201, 202, 211, 211, 226, 230, 240, 243, 269, 276, 280, 280, 297, 298, 308, 312, 330, 345, 349, 361, 367, 379, 392, 423, 565, 573, 579, 582, 649, 660, 660, 669, 724, 726, 737, 749, 954, 955, 959, 968, 1184, 1210, 1216, 1225, 1333, 1344, 1372, 1431]}, "(0, 0, ζ)": {"ζ = 0": [0, 0, 0, 100, 109, 113, 133, 136, 148, 150, 165, 177, 190, 196, 203, 218, 228, 230, 235, 245, 256, 265, 286, 287, 296, 298, 311, 314, 338, 339, 357, 360, 379, 385, 409, 421, 562, 578, 579, 587, 650, 665, 673, 675, 727, 731, 733, 746, 949, 956, 960, 965, 1187, 1203, 1214, 1228, 1341, 1357, 1366, 1394], "ζ = 1/4*": [39, 45, 93, 101, 121, 128, 130, 143, 156, 164, 176, 180, 187, 194, 202, 216, 224, 231, 236, 247, 260, 266, 268, 282, 296, 306, 312, 318, 329, 342, 354, 365, 373, 380, 407, 422, 564, 576, 580, 585, 647, 656, 672, 674, 727, 730, 736, 745, 950, 954, 962, 966, 1187, 1205, 1219, 1230, 1340, 1359, 1365, 1396], "ζ = 1/2": [68, 71, 91, 93, 140, 143, 148, 164, 165, 170, 172, 180, 188, 196, 210, 213, 213, 233, 245, 254, 261, 265, 265, 265, 298, 310, 311, 320, 334, 335, 339, 368, 370, 376, 412, 418, 566, 573, 582, 582, 644, 648, 671, 673, 728, 729, 741, 742, 951, 952, 964, 965, 1186, 1207, 1224, 1232, 1340, 1360, 1364, 1398]}}, "density_of_states": {"bin_width_cm-1": 100, "percent_of_modes": [3, 19, 20, 16, 2, 7, 7, 7, 0, 7, 0, 2, 5, 5, 1]}, "mean_frequency_cm-1": 512, "mean_frequency_by_element_cm-1": {"Y": 188, "B": 904, "O": 489}, "debye_temperature_of_the_mean_frequency_K": 982, "widest_gap_cm-1": 208, "branch_groups": [{"branches": 36, "range_cm-1": [0, 464], "kinetic_energy_percent": {"O": 60, "Y": 33}}, {"branches": 4, "range_cm-1": [561, 588], "kinetic_energy_percent": {"O": 89, "B": 10}}, {"branches": 4, "range_cm-1": [634, 681], "kinetic_energy_percent": {"O": 89, "B": 11}}, {"branches": 4, "range_cm-1": [715, 770], "kinetic_energy_percent": {"B": 72, "O": 27}}, {"branches": 4, "range_cm-1": [948, 972], "kinetic_energy_percent": {"O": 97}}, {"branches": 4, "range_cm-1": [1180, 1260], "kinetic_energy_percent": {"B": 72, "O": 28}}, {"branches": 4, "range_cm-1": [1325, 1483], "kinetic_energy_percent": {"B": 73, "O": 27}}], "zero_point_energy_meV_per_atom": 95.2, "vibrational_free_energy_meV_per_atom": {"50 K": 95, "100 K": 94, "200 K": 87, "298 K": 73, "600 K": 1, "1000 K": -145}, "vibrational_entropy_J_per_K_mol_atoms": {"50 K": 0.7, "100 K": 3.6, "200 K": 10.2, "298 K": 16.0, "600 K": 29.2, "1000 K": 40.7}, "isochoric_heat_capacity_J_per_K_mol_atoms": {"50 K": 2.0, "100 K": 6.6, "200 K": 12.7, "298 K": 16.2, "600 K": 21.2, "1000 K": 23.4}, "isochoric_specific_heat_at_298_K_J_per_g_K": 0.547, "mean_on_site_force_constant_N_per_m": {"Y": 229, "B": 629, "O": 322}, "rms_displacement_along_one_axis_at_298_K_Å": {"Y": 0.067, "B": 0.072, "O": 0.087}, "rms_displacement_along_one_axis_at_0_K_Å": {"Y": 0.035, "B": 0.052, "O": 0.057}, "rms_displacement_by_axis_at_298_K_Å": {"Y": {"a": 0.066, "b": 0.063, "c": 0.065}, "B": {"a": 0.07, "b": 0.07, "c": 0.07}, "O": {"a": 0.085, "b": 0.082, "c": 0.083}}}, "ground_state": {"method": "r²SCAN", "program": "dft", "energy_above_hull_meV_per_atom": 23, "magnetic_order": "none"}, "notes_on_the_results": {"notes": ["The zone's boundary is listed only where a wave doubles the cell. The softest mode there has 69% of its kinetic energy on Y and 25% on O. Y moves furthest.", "The remaining notes are on the crystal's structure and ground state.", "The crystal lies 23 meV per atom above another structure of this formula, one from the Materials Project in space group Cmcm."]}, "run_times": {"this_property": ["r²SCAN single point, 61 runs (20 atoms, 4×4×4 k-mesh): 21 to 42 s each on 4 vCPUs (Intel Xeon), summing to 29 min.", "r²SCAN single point, 210 runs (40 atoms, 32 k-points): 12 to 75 s each on 16 vCPUs (Intel Xeon), summing to 72 min.", "r²SCAN DFPT permittivity and Born charges with their ground state (20 atoms, 48 k-points, further k-points of its own for the field's response): 13 s on 16 vCPUs (Intel Xeon).", "phonopy, phonon spectrum and thermal properties from given force constants (20 atoms): 14 s on 4 vCPUs (AMD EPYC).", "phonopy, phonon density of states from given force constants (20 atoms): 7 s on 4 vCPUs (AMD EPYC).", "phonopy, phonon dispersion from given force constants (20 atoms): 2 s on 4 vCPUs (AMD EPYC).", "Together these used 21 vCPU-hours."]}}